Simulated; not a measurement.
{"film": "amorphous In–Ga–Zn oxide (In:Ga:Zn = 2:1:2)", "defect": "one added H", "method": "Plane-wave PAW DFT in VASP 6.6.1, with the potentials In_d, Ga_d_GW, Zn, O and H, at 450 eV, in a periodic amorphous cell of about 72 metal atoms, made self-consistent at the one k-point (¼, ¼, ¼). Each run begins with a rough one in PBEsol, which in a charged cell gives a BRMIX warning, as it starts from neutral atoms. Every run is a single point at a structure that r²SCAN relaxed in our DFT code, in a cell that a learned potential had quenched. A defect's structure is a minimum from a search about one site. It needn't be the lowest there, nor its charge the stable one. The cell has one defect for about 100 O, and a uniform background cancels any charge. Its O are matched to the perfect film's by the least movement, which also names any vacant site, and a distance from the defect is from the nearest of that site and its H. r²SCAN and LAK are meta-GGAs, and HSE06 is a screened hybrid. A quadrupole coupling, as NMR sees it, is C_Q = eQV_zz/h, where V_zz is the largest principal value in size of the electric field gradient at the nucleus, with the atoms at rest and no spin. η is that tensor's asymmetry, from 0 to 1, and near 1 the sign of C_Q means little. Q is 2.85783 for ²H, −25.58 for ¹⁷O, 772 for ¹¹⁵In, 107 for ⁷¹Ga and 122 for ⁶⁷Zn, in mb (Pyykkö, Mol. Phys. 116, 1328, 2018), the last good to 8%. The cores are frozen, so their polarisation is left out. The atoms described are any H, any hydroxyl's O, the nearest metal to any H on metal and, where electrons are trapped, the nearby metal or pair of metals whose spheres gain most s electrons in r²SCAN. Beside an H, those must also match the metals that hold the electrons in our DFT code. If that leaves no O or no metal, the most changed one is added, which is that within 4 Å whose 1s level the defect moves most, up or down. In, Ga and Zn count as bonded to O within 2.65, 2.35 and 2.5 Å, and to H within 2.45, 2.2 and 2.25, and H to O within 1.3.", "film's_making": "The film is modelled by 7 cubic, periodic and stoichiometric cells of 161 atoms, with no surface and no hydrogen of their own. A learned potential cooled each from a melt, at 10 K/ps from 1,900 to 700 K, at no pressure. 1 more of this film's cells was dropped for beginning to crystallise. r²SCAN relaxed the cells to zero pressure, though a cube keeps a shear stress of about 1 GPa, and aged them: it put a vacancy (neutral, and +2) or a proton at each O, or a hydride beside each metal atom, relaxed, undid that and relaxed again, and kept any form that was over 0.04 eV lower with no O–O or metal–metal bond. A wider search can still find lower ones. A sputtered or ALD film isn't made so, and its structure may differ.", "known_errors": "Against PySCF's r²SCAN with all electrons in 11 small molecules, the gradients at In, Ga and Zn were on average 10 to 12% too small with the usual potentials, and 2 to 4% with semicore ones, which free the next s and p shells. With either they were about 4% too small at O, and 3% too large at H. In four cells of amorphous InGaZnO₄, semicore potentials raised In's by 10%, Ga's by 9% and Zn's by 4%. No value here is corrected for that. In five defects' cells with the usual potentials, a cutoff of 600 eV or four k-points moved an element's in r²SCAN by under 1% on average. No larger cell was tried, and no second code has repeated a film.", "lab_check": "Against seven measured couplings of Zn, Ga and O in crystalline oxides and hydroxides, r²SCAN's median miss was 20%, which misses our bar of 15%, LAK's 20% and HSE06's 18%. r²SCAN's were 20 to 26% too small at three Ga, 43% at the one Zn, and up to 17% too large at three O. With semicore potentials, which we tried afterwards, its median miss was 18%. We found none at In or H, or in a film.", "series": "Quadrupole couplings: added H atoms in amorphous In–Ga–Zn oxide (In:Ga:Zn = 2:1:2)", "cell": {"name": "cell 5, site 159, from a later search", "atoms_with_no_defect": "In28 Ga14 Zn28 O91", "side_Å": 12.76, "film's_density_g/cm³": 6.03}, "charge": "+1", "hydrogen_is": "a hydroxyl", "atoms_within_4_Å_of_the_defect_or_described_below,_by_their_numbers_in_this_cell,_xyz_in_Å": "H 161: 0.00 0.00 0.00; O 158: 0.50 -0.63 -0.54; O 150: -2.00 -0.01 0.61; Zn 64: -0.02 -2.53 -0.07; Zn 49: -0.94 -0.98 -2.17; O 116: 2.09 1.56 0.37; In 8: 2.74 -0.35 -0.27; In 21: -1.32 -0.58 2.44; O 110: -0.33 -2.39 1.97; O 83: 0.12 0.90 3.07; In 27: -2.48 2.02 0.35; O 136: -0.48 3.10 0.74; Ga 41: 1.17 3.08 -0.09; O 96: -0.27 0.42 -3.30; In 26: 2.07 1.17 2.45; O 92: 2.93 -0.62 1.75; O 159: 0.01 -2.73 -2.19; O 99: -2.88 -0.68 -1.88; Zn 57: -0.75 2.22 -2.65; O 120: -1.90 -3.16 -0.08; In 3: -3.40 -1.52 0.02; O 144: 2.86 -1.04 -2.21; O 95: 1.73 -3.37 -0.12; O 121: -2.42 2.38 -1.70; O 82: 0.74 3.34 -1.93", "about_this_form": ["A wider search in r²SCAN has since found a lower form at this site and charge.", "The film doesn't go back once this defect is undone, so its changes include a lasting rearrangement."], "nuclei": [{"nucleus": "²H of atom 161", "is": "a hydroxyl's H", "neighbours_(and_how_many_O_each_metal_has)": "nearest O at 0.968 and 2.09 Å; its O has Zn at 2.03 Å (5 O), Zn at 2.20 Å (4 O), In at 2.28 Å (5 O)", "C_Q_MHz": {"r²SCAN": 0.292, "LAK": 0.293, "HSE06": 0.294}, "η": {"r²SCAN": 0.01, "LAK": 0.01, "HSE06": 0.01}}, {"nucleus": "¹⁷O of atom 158", "is": "a hydroxyl's O", "neighbours_(and_how_many_O_each_metal_has)": "Zn at 2.03 Å (5 O), Zn at 2.20 Å (4 O), In at 2.28 Å (5 O); H at 0.968 Å", "from_the_defect_Å": 0.97, "in_the_perfect_film": "Zn at 1.95 Å (4 O), Zn at 2.00 Å (4 O), Zn at 2.03 Å (5 O), In at 2.10 Å (5 O)", "moved_from_there_Å": 2.47, "in_the_perfect_film_in_r²SCAN": {"C_Q_MHz": 2.02, "η": 0.44}, "C_Q_MHz": {"r²SCAN": -5.92, "LAK": -6.2, "HSE06": -5.96}, "η": {"r²SCAN": 0.51, "LAK": 0.45, "HSE06": 0.55}}, {"nucleus": "¹¹⁵In of atom 8", "is": "the most changed metal within 4 Å", "neighbours": "O at 2.04, 2.07, 2.12, 2.28 and 2.45 Å; nearest metal In at 3.19 Å", "from_the_defect_Å": 2.77, "in_the_perfect_film": "O at 2.07, 2.10, 2.12, 2.13 and 2.23 Å; nearest metal Zn at 3.09 Å", "moved_from_there_Å": 0.4, "in_the_perfect_film_in_r²SCAN": {"C_Q_MHz": -206, "η": 0.2}, "C_Q_MHz": {"r²SCAN": -378, "LAK": -375, "HSE06": -402}, "η": {"r²SCAN": 0.66, "LAK": 0.65, "HSE06": 0.65}}], "other_atoms_within_4_Å": {"columns": "the atom (and its neighbours), its distance from the defect in Å, C_Q in MHz in the perfect film in r²SCAN, the same here in r²SCAN, LAK and HSE06, and η here in r²SCAN", "rows": ["O 150 (In3) 2.09 2.32 4.13 3.81 4.34 0.16", "Zn 64 (5 O) 2.53 16.9 -12.9 -13.3 -13.5 0.84", "Zn 49 (4 O) 2.56 24.9 27.2 28.0 27.8 0.21", "O 116 (In2Ga) 2.63 5.57 5.90 5.47 6.15 0.29", "In 21 (5 O) 2.83 -246 -216 -214 -227 0.62", "O 110 (InGaZn2, was InZn2) 3.12 -2.19 -2.79 -2.72 -2.87 0.68", "O 83 (In3Zn) 3.20 -2.66 -2.66 -2.40 -2.90 0.72", "In 27 (6 O) 3.22 230 -270 -269 -284 0.91", "O 136 (In2GaZn) 3.23 -3.48 -3.39 -3.21 -3.56 0.43", "Ga 41 (4 O) 3.30 17.4 17.8 17.8 18.3 0.47", "O 96 (InZn3) 3.34 2.92 -2.91 -2.72 -3.06 0.61", "In 26 (4 O, was 5 O) 3.42 -309 219 218 230 0.37", "O 92 (In3) 3.47 3.27 4.48 3.98 4.87 0.70", "O 159 (GaZn3) 3.50 3.04 3.90 3.77 3.99 0.41", "O 99 (In2Zn2) 3.50 -1.57 2.08 1.99 2.18 0.46", "Zn 57 (4 O) 3.54 19.5 21.4 21.9 21.9 0.45", "O 120 (In2GaZn) 3.69 2.45 2.12 2.00 2.15 0.92", "In 3 (6 O, was 7 O) 3.72 -96 225 223 237 0.94", "O 144 (In3Zn) 3.77 -2.58 -2.73 -2.50 -2.98 0.63", "O 95 (Zn4, was GaZn3) 3.79 3.14 1.79 1.77 1.79 0.72", "O 121 (In2Zn, was In2Zn2) 3.80 2.45 3.23 3.08 3.39 0.90", "O 82 (InGa2Zn) 3.92 2.42 2.14 1.99 2.23 0.84"]}, "run_times": ["r²SCAN ground state, with core levels and field gradients, in VASP, 2 runs (161 to 162 atoms): 544 to 564 s each on 16 vCPUs (AMD EPYC, Intel Xeon).", "LAK ground state, with core levels and field gradients, in VASP (162 atoms): 554 s on 16 vCPUs (Intel Xeon).", "HSE06 ground state, with core levels and field gradients, in VASP (162 atoms): 2,555 s on 16 vCPUs (Intel Xeon)."]}